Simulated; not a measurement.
{"material": "amorphous Si₆₈Mg₃₂ oxynitride with 40% N", "family": "silicate glasses and oxynitrides", "design": {"base": "Si", "second": "Mg", "second_percent": 32, "third": null, "third_percent": 0, "fourth": null, "fourth_percent": 0, "nitrogen": 40}, "nominal_atomic_percent": {"Mg": 13.33, "N": 23.33, "O": 35.0, "Si": 28.33}, "method": "One cell of this glass, which learned potentials quenched from the melt and DFT then relaxed. One cell's values scatter about the glass's. Springs kept the hot anions from pairing. So fast a quench leaves more disorder than a real glass has, and the composition may really crystallise or unmix. VASP then calculated the cells in r²SCAN+rVV10 at one k-point, without spin. A learned potential proposes how the ions follow a strain or a field, and directions in which it slides are pinned. That can leave one cell's modulus a fifth too high. The moduli are Voigt's averages, an upper bound. Neighbours are counted within 1.32 times the cation's usual distance to its three nearest anions, and their means are over the cations. The mean bond length averages each kind of bond's median. The formation energy is from the elements' crystals and molecules, with no correction. The electrons' responses are plain r²SCAN's. The spectrum is of independent electrons on a finer mesh, with the empty bands raised by HSE06's shift. Tauc's line is fitted where α is 30,000 to 200,000 per cm, and no gap is given where it ends well below the cells' lowest transitions. The index is at 633 nm, from ε∞ in a finite field, with that spectrum's dispersion.", "check_against_measurements": {"summary": "Against measurements on dense films and bulk glasses of oxides and oxynitrides, this method's mean error, and its root-mean-square error in a change, were: density 1% low and 5% (45 cases); Young's modulus 18% low and 21% (29 cases); index 1% high and 3% (34 cases); dielectric constant κ 3% low and 37% (76 cases); Tauc gap 13% low and 23% (31 cases, and 1 with no value). Over amorphous materials of all sorts, they were 1% high and 2% for 50 bond lengths, and 1% high and 13% for 53 coordination numbers. No formation energy or thermal conductivity was compared.", "properties": {"density": {"bar": "met", "least_change_taken_as_resolved": "12%"}, "Young's modulus": {"bar": "missed, with an error in a change of 21% (23% among films), against a bar of 11% and 64% for predicting no change", "least_change_taken_as_resolved": "26%"}, "refractive index": {"bar": "missed, with an error in a change of 4.1% among films, against a bar of 3.5% and 19% for predicting no change", "least_change_taken_as_resolved": "7%"}, "dielectric constant κ": {"bar": "missed, with an error in a change of 37% (45% among films), against a bar of 15% and 90% for predicting no change", "least_change_taken_as_resolved": "45%"}, "Tauc gap": {"bar": "missed, with an error in a change of 23%, against a bar of 9% and 39% for predicting no change", "least_change_taken_as_resolved": "26%"}, "mean bond length": {"bar": "missed, with an error in a change of 2.7% among films, against a bar of 2% and 22% for predicting no change", "least_change_taken_as_resolved": "4%"}, "mean coordination number": {"bar": "missed, with an error in a change of 13% (15% among films), against a bar of 10% and 69% for predicting no change", "least_change_taken_as_resolved": "17%"}}}, "atoms_in_the_cell": {"Mg": 13, "N": 24, "O": 35, "Si": 29}, "density_g_per_cm3": 2.657, "youngs_modulus_gpa": 118.098, "mean_coordination": 4.19, "mean_bond_length_angstrom": 1.818, "formation_energy_ev_per_atom": -2.166, "static_dielectric_constant": 7.994, "refractive_index": 1.711, "tauc_gap_ev": 5.074, "bulk_modulus_gpa": 85.869, "shear_modulus_gpa": 46.467, "electronic_dielectric_constant": 2.869, "hse06_gap_between_levels_at_gamma_ev": 4.412, "failures": [], "structure_from_the_learned_potential": {"cubic_cell_side_angstrom": 10.869, "positions_angstrom": {"Mg": [[10.083, 1.231, 1.952], [5.024, 3.559, 4.156], [6.38, 5.887, 5.491], [8.664, 4.362, 3.386], [4.145, 6.431, 8.686], [1.175, 5.117, 9.037], [2.596, 2.189, 2.219], [8.854, 4.923, 10.629], [3.524, 3.48, 9.885], [5.787, 8.936, 6.57], [6.026, 7.164, 0.341], [0.115, 8.659, 0.443], [8.833, 9.673, 3.919]], "N": [[1.656, 6.293, 7.431], [10.585, 10.746, 3.452], [1.846, 7.701, 0.345], [9.846, 0.034, 5.973], [7.176, 5.984, 9.729], [3.042, 10.203, 10.238], [5.266, 10.115, 2.984], [5.394, 1.68, 7.426], [4.698, 1.688, 3.227], [3.275, 5.996, 2.228], [10.69, 8.63, 7.812], [7.208, 3.454, 10.739], [0.014, 3.924, 10.385], [0.885, 10.51, 1.119], [2.515, 3.633, 3.696], [2.738, 8.497, 8.459], [5.078, 9.93, 8.2], [9.341, 8.285, 5.304], [1.31, 8.693, 5.839], [9.519, 2.288, 3.993], [1.543, 6.19, 4.477], [0.57, 1.019, 9.719], [7.817, 2.067, 6.15], [2.47, 2.058, 0.142]], "O": [[7.961, 6.347, 6.894], [3.542, 7.904, 4.164], [4.993, 5.607, 4.147], [8.988, 1.28, 0.146], [6.721, 1.148, 1.322], [1.109, 1.603, 5.087], [5.528, 7.49, 2.322], [2.878, 0.483, 7.658], [3.381, 2.48, 5.898], [1.28, 8.595, 3.097], [6.225, 8.234, 4.799], [7.682, 8.943, 2.569], [2.674, 5.291, 10.397], [4.179, 0.008, 5.439], [5.807, 4.005, 5.952], [2.526, 0.127, 3.225], [9.666, 9.821, 9.983], [8.159, 5.896, 4.447], [7.345, 10.585, 7.258], [5.719, 7.099, 7.581], [1.218, 4.002, 6.074], [9.458, 4.668, 1.646], [7.165, 3.727, 8.132], [4.397, 7.628, 10.349], [1.111, 5.253, 1.751], [1.948, 3.326, 8.713], [4.934, 4.588, 9.26], [6.744, 0.877, 9.648], [0.489, 2.692, 1.928], [8.006, 8.27, 8.615], [7.352, 0.645, 3.823], [9.998, 7.303, 10.167], [9.155, 1.144, 8.392], [10.256, 5.765, 6.039], [7.061, 3.259, 3.701]], "Si": [[3.461, 10.099, 8.54], [1.904, 7.89, 4.434], [2.004, 2.947, 5.165], [6.077, 0.773, 2.73], [4.361, 6.764, 3.265], [10.46, 9.183, 6.169], [9.568, 8.407, 9.08], [1.44, 7.988, 7.469], [4.077, 0.184, 3.803], [7.915, 2.102, 4.437], [7.21, 6.882, 8.254], [1.839, 0.425, 10.804], [7.355, 1.8, 10.855], [2.115, 5.17, 3.223], [6.128, 0.334, 8.252], [8.994, 6.672, 5.592], [10.506, 1.066, 4.669], [1.128, 2.629, 9.921], [8.598, 0.744, 6.921], [0.018, 4.037, 1.214], [1.141, 10.192, 2.746], [3.956, 1.163, 6.63], [6.499, 2.929, 6.893], [6.524, 4.361, 9.497], [0.987, 5.591, 6.027], [2.976, 8.461, 10.255], [6.258, 8.738, 3.248], [2.323, 6.185, 0.82], [9.83, 0.576, 9.738]]}}, "structure_relaxed_by_dft": {"cubic_cell_side_angstrom": 10.819, "positions_angstrom": {"Mg": [[10.021, 1.224, 1.964], [4.991, 3.54, 4.171], [6.328, 5.893, 5.457], [8.582, 4.367, 3.31], [4.109, 6.364, 8.641], [1.232, 5.041, 8.946], [2.604, 2.165, 2.201], [8.939, 5.238, 10.535], [3.572, 3.414, 9.826], [5.763, 8.92, 6.538], [5.992, 7.137, 0.339], [0.055, 8.598, 0.51], [8.778, 9.649, 3.906]], "N": [[1.662, 6.249, 7.377], [10.529, 10.685, 3.453], [1.767, 7.627, 0.278], [9.819, 0.047, 5.975], [7.136, 5.994, 9.681], [3.028, 10.133, 10.207], [5.258, 10.056, 2.98], [5.384, 1.692, 7.417], [4.66, 1.669, 3.216], [3.25, 5.98, 2.195], [10.634, 8.558, 7.805], [7.141, 3.463, 10.771], [0.048, 3.914, 10.287], [0.856, 10.449, 1.111], [2.501, 3.609, 3.662], [2.741, 8.456, 8.396], [5.07, 9.887, 8.188], [9.272, 8.267, 5.295], [1.285, 8.644, 5.81], [9.493, 2.283, 3.966], [1.513, 6.149, 4.438], [0.582, 0.995, 9.665], [7.804, 2.087, 6.133], [2.48, 2.032, 0.135]], "O": [[7.892, 6.323, 6.846], [3.508, 7.884, 4.135], [4.937, 5.574, 4.133], [8.961, 1.293, 0.167], [6.726, 1.113, 1.343], [1.139, 1.57, 5.053], [5.51, 7.446, 2.307], [2.87, 0.489, 7.636], [3.398, 2.484, 5.858], [1.225, 8.519, 3.055], [6.195, 8.164, 4.786], [7.672, 8.879, 2.549], [2.703, 5.242, 10.318], [4.171, 10.817, 5.431], [5.797, 4.017, 5.952], [2.511, 0.082, 3.211], [9.603, 9.766, 9.97], [8.103, 5.885, 4.394], [7.321, 10.548, 7.227], [5.652, 7.082, 7.529], [1.186, 3.962, 6.033], [9.417, 4.7, 1.593], [7.197, 3.708, 8.138], [4.347, 7.554, 10.314], [1.114, 5.199, 1.707], [2.004, 3.268, 8.639], [4.946, 4.56, 9.193], [6.726, 0.875, 9.635], [0.472, 2.669, 1.887], [7.942, 8.262, 8.546], [7.332, 0.631, 3.837], [9.827, 7.23, 10.17], [9.107, 1.158, 8.38], [10.188, 5.745, 6.019], [7.012, 3.236, 3.675]], "Si": [[3.454, 10.053, 8.514], [1.869, 7.845, 4.401], [2.008, 2.927, 5.132], [6.053, 0.77, 2.739], [4.327, 6.738, 3.242], [10.4, 9.145, 6.161], [9.489, 8.368, 9.051], [1.438, 7.941, 7.431], [4.055, 0.159, 3.79], [7.894, 2.105, 4.424], [7.141, 6.87, 8.199], [1.835, 0.407, 10.764], [7.325, 1.817, 0.017], [2.092, 5.137, 3.179], [6.115, 0.34, 8.238], [8.931, 6.651, 5.553], [10.47, 1.06, 4.66], [1.153, 2.602, 9.846], [8.572, 0.764, 6.903], [10.819, 4.005, 1.158], [1.115, 10.127, 2.73], [3.956, 1.169, 6.614], [6.499, 2.946, 6.894], [6.534, 4.35, 9.495], [0.964, 5.553, 5.987], [2.935, 8.399, 10.195], [6.246, 8.68, 3.236], [2.313, 6.14, 0.777], [9.79, 0.58, 9.714]]}}, "run_times": ["melt and quench on the learned potential PET-MAD-S 1.6, 6 runs (96 to 103 atoms): 3,435 to 3,932 s each on 4 vCPUs (Intel Xeon).", "r²SCAN+rVV10 relaxation in VASP, 6 runs (96 to 103 atoms): 126 to 499 s each on 16 vCPUs (AMD EPYC, Intel Xeon).", "r²SCAN response to a field in VASP, 4 runs (101 to 103 atoms): 539 to 1,012 s each on 16 vCPUs (AMD EPYC, Intel Xeon).", "r²SCAN+rVV10 force constants in VASP, 4 runs (101 to 103 atoms): 379 to 668 s each on 16 vCPUs (AMD EPYC, Intel Xeon).", "r²SCAN+rVV10 elastic constants in VASP, 6 runs (96 to 103 atoms): 522 to 880 s each on 16 vCPUs (AMD EPYC, Intel Xeon).", "HSE06 levels in VASP, 4 runs (101 to 103 atoms): 118 to 176 s each on 16 vCPUs (AMD EPYC, Intel Xeon).", "r²SCAN optical spectrum in VASP, 4 runs (101 to 103 atoms): 291 to 701 s each on 16 vCPUs (AMD EPYC, Intel Xeon)."]}